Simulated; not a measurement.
{"formula": "ErTc2", "space_group": "P6_3/mmc", "property": "plasma frequency and Fermi velocity", "method": {"name": "r²SCAN", "program": "Our DFT code and BoltzTraP2 26.3.1", "known_error": "In our tests on 28 metals, its plasma frequencies missed the measured ones by 13% in the median and were mostly too high, most of all in the magnets Fe and FeSn, at 1.7 and 2.6 times the measured."}, "notes": ["BoltzTraP2 interpolated the bands from 3255 irreducible k-points. The sums over the Fermi surface are at 300 K, without spin–orbit coupling. The plasma frequency is Drude's, unscreened. All electrons are taken to have one mean free path λ, which isn't calculated. Correlations that make electrons heavier are left out.", "The remaining notes are on the crystal's structure and ground state.", "Er is calculated as trivalent, with its 4f electrons held in the core, so their moment and levels are left out. Its PAW file is pslibrary's, regenerated with an added f projector that was set by agreement with VASP."], "structure": {"cell": {"a": 5.314, "c": 8.801}, "sites": [["Er", "4f", "1/3", "2/3", 0.0629], ["Tc", "2a", 0, 0, 0], ["Tc", "6h", 0.8285, 0.657, 0.25]], "relaxed_in": "r²SCAN", "starting_structure": "a calculated one from the Materials Project"}, "values": {"plasma_frequency_eV": 4.06, "rms_fermi_velocity_1e5_m_per_s": 3.05, "resistivity_times_mean_free_path_1e-16_ohm_m2": 11.0, "lowest_plasma_frequency_eV": 3.87, "highest_plasma_frequency_eV": 4.15, "resistivity_times_mean_free_path_along_best_axis_1e-16_ohm_m2": 10.8, "resistivity_times_mean_free_path_along_worst_axis_1e-16_ohm_m2": 11.3}, "ground_state": {"method": "r²SCAN", "program": "our DFT code", "energy_above_hull_meV_per_atom": 0, "magnetic_order_without_4f_moments": "none"}, "notes_on_the_results": {"notes": ["The plasma frequency is 4.15 eV in the ab plane and 3.87 along c, with a root mean square of 4.06. On their own k-mesh, these sums have 1.21 states per eV and atom at the Fermi level.", "The resistivity times λ is 10.8 × 10⁻¹⁶ Ω m² in the ab plane and 11.3 along c, with a harmonic mean of 11.0."]}, "run_times": {"this_property": ["Our DFT code, r²SCAN single point with band energies (12 atoms, 320 k-points, bands at 48 k-points): 21 s on 4 vCPUs (AMD EPYC).", "Our DFT code, r²SCAN single point with band energies, 14 runs (12 atoms, 320 k-points): from 11 s (bands at 100 k-points) to 36 s (bands at 814 k-points) on 16 vCPUs (AMD EPYC), summing to 5.6 min.", "BoltzTraP2, band interpolation and Boltzmann transport, 5 runs (12 atoms, 14 bands): from 8 s (48 irreducible k-points) to 29 s (1,254 irreducible k-points) on 4 vCPUs (Intel Xeon), summing to 71 s.", "BoltzTraP2, band interpolation and Boltzmann transport (12 atoms, 14 bands, 3,255 irreducible k-points): 76 s on 32 vCPUs (Intel Xeon).", "Together these used 2.3 vCPU-hours."]}}